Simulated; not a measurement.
{"formula": "RbSnIO6", "space_group": "P6_322", "property": "effective masses", "method": {"name": "r²SCAN without spin–orbit coupling or phonons, as the bare bands' conductivity masses, averaged over each edge's carriers at 300 K", "program": "The DFT code and BoltzTraP2 26.3.1", "known_error": "We have no test on bands as narrow as its holes', whose masses depend strongly on the functional, and whose real carriers often hop as small polarons, while in our tests the electrons' masses of 12 semiconductors were 8% off HSE06's."}, "notes": ["A carrier's mass is the harmonic mean over directions.", "The distance to the next band is the least at one k-point, among the states within 0.1 eV of the edge.", "The remaining notes are on the crystal's structure and ground state.", "The gap in r²SCAN is typically 20 to 30% too narrow, by our tests."], "structure": {"cell": {"a": 5.306, "c": 12.652}, "sites": [["Rb", "2a", 0, 0, 0], ["Sn", "2c", "1/3", "2/3", 0.25], ["I", "2d", "1/3", "2/3", 0.75], ["O", "12i", 0.0254, 0.3944, 0.8364]], "relaxed_in": "r²SCAN", "starting_structure": "a calculated one from the Materials Project"}, "values": {"electron_mass_mₑ": 0.61, "electron_masses_by_direction_mₑ": {"in the ab plane": 0.51, "along c": 0.99}, "electron_density_of_states_mass_mₑ": 0.62, "effective_density_of_conduction_states_at_300_K_per_cm3": 1.2e+19, "conduction_bottom_at": "Γ", "distance_to_the_next_conduction_band_eV": 0.22, "hole_mass_mₑ": 7.7, "hole_masses_by_direction_mₑ": {"in the ab plane": 7.6, "along c": 7.8}, "hole_density_of_states_mass_mₑ": 8.5, "effective_density_of_valence_states_at_300_K_per_cm3": 6.2e+20, "valence_top_at": "K", "distance_to_the_next_valence_band_eV": 0.0}, "ground_state": {"method": "r²SCAN", "program": "dft", "energy_above_hull_meV_per_atom": 38, "magnetic_order": "none"}, "run_times": {"this_property": ["r²SCAN single point with band energies, 2 runs (18 atoms, 50 k-points): 22 s (bands at 30 k-points) and 25 s (bands at 33 k-points) on 4 vCPUs (AMD EPYC).", "r²SCAN single point with band energies, 3 runs (18 atoms, 50 k-points): from 17 s (bands at 89 k-points) to 45 s (bands at 320 k-points) on 16 vCPUs (AMD EPYC), summing to 92 s.", "BoltzTraP2, band interpolation and Boltzmann transport (18 atoms, 8 bands, 112 irreducible k-points): 5 s on 4 vCPUs (AMD EPYC).", "Together these used 28 vCPU-minutes."]}}